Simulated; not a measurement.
{"fragment": "F", "formula": "F", "covered_by": "B*, 24 in the cell, or 23.3 a nm²", "face": "Ir(111)", "about": "Part of a network of reactions for the thermal atomic layer deposition of Ir on itself. The slab was cut from the crystal at rev-vdW-DF2's lattice (a = 3.859 Å), and is 11.1 Å thick, with its lowest 67% of atoms held. In rev-vdW-DF2's tests of this slab with Cl, CO and an adatom, a finer k-mesh than the energies' moved an energy of adsorption by up to 0.02 eV (1.0%), a wider cell (where the site was the same) by 0.05 eV (2.3%), and more held layers by 0.06 eV (2.9%), where the percentages are of those energies' mean size.", "method": "Plane-wave PAW DFT in our DFT code. rev-vdW-DF2 made the structures and vibrations, from starts that learned potentials proposed, and r²SCAN+rVV10, optB88-vdW and RPBE are single points on those structures. optB88-vdW is close kin to rev-vdW-DF2, so their agreement shows little. RPBE has no dispersion, so it binds large fragments too weakly, to the slab and to each other. A star marks what is adsorbed. Energies are electronic, with no zero-point energy unless they say so. PET-MAD ran with D3 dispersion. The slab is Ir96, with its lowest 64 atoms held, in a cell of 1.03 nm² by 27.5 Å, with a dipole correction. Its k-mesh is 2×2 shifted for structures and 3×3 shifted for energies, which are extrapolated from a Gaussian smearing of 0.2 eV. Each energy had a search for lower electronic states. rev-vdW-DF2's also tested for a magnet, and the other methods have spin only where it found one. In a bond or a structure the slab's atoms are marked (s) and the layer's (l), and z is from the slab's highest atom under the layer alone. Atoms count as bonded within 1.22 times the sum of their covalent radii plus 0.1 Å, and hollows of different stacking aren't told apart. Wavenumbers are with the slab held still, so by the reduced mass the stretch of a bond to one of its atoms is too low, by up to about half where that atom is much the lighter. The layer is held still too, so the stretch of a heavy atom's bond to one of its light atoms can be several times too low. The layer serves as the surface. Its atoms stay near their places in the lowest arrangement found in which all touch the slab, and none of the slab's moves by over about 1.8 Å. Each energy is taken against that layer alone. Whatever the equation names is added to the whole layer. Whether such a layer would form, or last at a process's temperature, isn't tested here.", "the_layer_alone_in_rev-vdW-DF2": {"copies_by_their_bonds": {"B to 3 Ir": 10, "B to 2 Ir": 8, "B to 1 Ir": 5, "no bond to the slab": 1}, "contacts_of_bonding_length_between_copies": {"B–B": 40}}, "known_errors": ["Against 9 binding energies of H, O and small molecules on Ru, Rh and Ir, derived from measurements, the mean absolute error was 0.33 eV (29% of the mean size) in rev-vdW-DF2, 0.49 (43%) in r²SCAN+rVV10, 0.33 (29%) in optB88-vdW and 0.29 (25%) in RPBE. In rev-vdW-DF2, all of them were too strong. RPBE's error is mostly that of NH₃ and two alkanes, which it binds too weakly or not at all. In rev-vdW-DF2, 7 differences between them of over 0.2 eV (0.61 on average) were 25% off, and 100% had the right sign. So rev-vdW-DF2 missed our pass mark (0.2 eV and 25%, with differences under 50% off and 85% right in sign). Trends between faces are barely tested. No measured case had a halogen, a precursor or a large ligand, or was on Mo or a compound.", "That check is of clean faces. Among spectators only two values were checked, water's binding among O on Ru and CO's barrier to burning among O on Rh (with 0.44 of a layer, against the measured 0.5), and the mean absolute error was 0.18 eV (20% of the mean size) in rev-vdW-DF2, 0.33 (37%) in r²SCAN+rVV10, 0.18 (21%) in optB88-vdW and 0.27 (30%) in RPBE. These are too few for a pass.", "A lower arrangement may exist. A fragment that is no step's reactant has seldom had such a start.", "Of 161 random states and tops on covered faces, a search twice as long from another seed found one lower by over 0.1 eV for 29 (18%), by 1.12 eV at most, and only a higher one for 25. It found one for 1 of the 2 that had none.", "In 14 random cases with no spin in the narrower cells, VASP's r²SCAN+rVV10 gave the saddles' heights over their two ends within 0.008 eV of this program's on average (1.0% of their mean size), and 0.04 eV at worst."], "search": "The learned potential PET-MAD relaxed 32 starts. Another learned potential relaxed the lowest again, with more starts. DFT relaxed 4 of the proposed structures.", "reaction": "F(g) → F*", "its_energy_eV": {"covered": {"rev-vdW-DF2": -5.56, "r²SCAN+rVV10": -5.36, "optB88-vdW": -5.58, "RPBE": -5.1, "range": "0.48 eV, 9% of their mean size (0.22 eV without RPBE)", "signs": "agree"}, "clean": {"rev-vdW-DF2": -3.64, "r²SCAN+rVV10": -3.52, "optB88-vdW": -3.62, "RPBE": -3.18}}, "rise_from_the_clean_face_eV": {"rev-vdW-DF2": -1.92, "r²SCAN+rVV10": -1.84, "optB88-vdW": -1.97, "RPBE": -1.92, "range": "0.13 eV, 7% of their mean size (0.13 eV without RPBE)", "signs": "agree"}, "in_rev-vdW-DF2": {"bonded": "F to 1 B", "bonded_on_the_clean_face": "F to 1 Ir", "bonds_to_the_slab_Å": {"F1–B(l)": [1.34]}, "bader_charge_e": -0.84, "work_function_eV": {"the_layer_alone": 5.17, "with_it": 5.4}, "structure_Å": "F1 0.00 0.00 2.83; B(l) -0.66 0.38 1.73"}, "run_times": ["a search for a fragment's layers with the learned potential PET-MAD (120 atoms): 2,383 s on 16 vCPUs (AMD EPYC).", "anneals by molecular dynamics, and relaxations with a learned potential, and not DFT (120 atoms): 101 s on one shared H100.", "relaxations with a learned potential, and not DFT, 2 runs (120 to 121 atoms): 3 to 7 s each on one shared H100.", "rev-vdW-DF2 relaxation of a slab in our DFT code, 9 runs (120 to 121 atoms): 115 to 297 s each on 16 vCPUs (AMD EPYC, Intel Xeon).", "rev-vdW-DF2 single point on a slab in our DFT code, with a search for lower electronic states, 3 runs (120 to 121 atoms): 58 to 965 s each on 16 vCPUs (AMD EPYC, Intel Xeon).", "a search for a fragment's poses with the learned potential PET-MAD (121 atoms): 204 s on 16 vCPUs (Intel Xeon).", "r²SCAN+rVV10 single point on a slab in our DFT code, with a search for lower electronic states, 2 runs (120 to 121 atoms): 259 to 665 s each on 16 vCPUs (AMD EPYC, Intel Xeon).", "optB88-vdW single point on a slab in our DFT code, with a search for lower electronic states, 2 runs (120 to 121 atoms): 72 to 87 s each on 16 vCPUs (AMD EPYC).", "RPBE single point on a slab in our DFT code, with a search for lower electronic states, 2 runs (120 to 121 atoms): 62 to 106 s each on 16 vCPUs (AMD EPYC).", "rev-vdW-DF2 force constants of an adsorbate by finite differences in our DFT code (121 atoms): 177 s on 16 vCPUs (AMD EPYC)."]}